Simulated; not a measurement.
{"formula": "ZrPdAu4", "space_group": "C2/m", "property": "Mössbauer parameters", "of": {"nucleus": "197Au"}, "method": {"name": "r²SCAN", "program": "dft", "known_error": "Those of linear gold(I) were 11 to 38% too small, and those of square-planar gold(III) up to 1.9 mm/s off, most of all where the measured one is near zero."}, "notes": ["Spin–orbit coupling is left out, which can move the gradients at and beside Au. In our tests it moved some heavy elements' by next to nothing, and Bi's in Bi₂Se₃ by over half.", "The line was fitted to shifts from −1.47 to +2.45 mm/s, so one outside that range may be further off."], "structure": {"cell": {"a": 5.09, "b": 8.756, "c": 5.087, "beta": 112.61}, "sites": [["Zr", "2a", 0, 0, 0], ["Pd", "2d", 0, 0.5, 0.5], ["Au", "4g", 0, 0.3348, 0], ["Au", "4h", 0, 0.1639, 0.5]], "relaxed_in": "r²SCAN", "starting_structure": "a calculated one from the Alexandria database"}, "values": {"sites": {"Au1": {"isomer_shift_mm_per_s": null, "quadrupole_splitting_mm_per_s": 0.68, "Vzz_1e21_V_per_m2": 5.9, "asymmetry": 0.74, "Vzz_axis": "along b (along its bonds to Au and Zr)"}, "Au2": {"isomer_shift_mm_per_s": null, "quadrupole_splitting_mm_per_s": 0.84, "Vzz_1e21_V_per_m2": 7.66, "asymmetry": 0.48, "Vzz_axis": "at 66° to its shortest bond (to Au)"}}}, "ground_state": {"method": "r²SCAN", "program": "dft", "energy_above_hull_meV_per_atom": 48, "magnetic_order": "none"}, "notes_on_the_results": {"notes": ["The parameters are for atoms at rest. Velocities are for the γ ray of 77.3 keV. The splitting has the sign of eQVzz, for the ground level's tabulated quadrupole moment Q of +547 mb (Stone, IAEA, INDC(NDS)-0833, 2021). A site's number counts its element's sites in the structure's order.", "At Au1 the isomer shift comes out as +2.48 mm/s.", "At Au2 the isomer shift comes out as +0.90 mm/s.", "By Löwdin's projections in the DFT code, Au1's d orbitals hold 9.63 electrons, and dxy + dx²−y² − (dxz + dyz)/2 − dz² is +0.02, with z along the axis of Vzz; Au2's d orbitals hold 9.68 electrons, and dxy + dx²−y² − (dxz + dyz)/2 − dz² is +0.05, with z along the axis of Vzz. These counts move charge from anions to cations, so they compare only between sites with like neighbours, and to about 0.03 electron. A positive imbalance makes Vzz more positive, but uneven p orbitals, which aren't counted, often outweigh it.", "The isomer shift is against a source in Pt, from the density at the nucleus by a straight line that is fitted to the measured shifts of 12 sites. It misses those by nearly a fifth of their range, so the shift isn't given as a value."]}, "run_times": {"this_property": ["r²SCAN single point with electric field gradients (6 atoms, 16×16×16 k-mesh): 66 s on 16 vCPUs (Intel Xeon).", "r²SCAN single point with electric field gradients on a coarser k-mesh as a check (6 atoms, 2,028 k-points): 2.1 min on 4 vCPUs (Intel Xeon).", "r²SCAN single point (6 atoms, 900 k-points): 39 s on 4 vCPUs (AMD EPYC).", "Together these used 29 vCPU-minutes."]}}